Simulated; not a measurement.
{"formula": "LiGaTe2", "space_group": "I-42d", "property": "the gap in a hybrid whose exact exchange follows the crystal's screening at every distance", "method": {"name": "a range-separated dielectric-dependent hybrid, starting from the crystal as relaxed in r²SCAN+rVV10", "program": "dft", "run_in": "DD-RSH-CAM with spin–orbit coupling", "in_general": "DD-RSH-CAM (Chen et al., 2018, Phys. Rev. Materials 2, 073803) has full exact exchange at short range, and at long range a share 1/ε∞, by r²SCAN. Elements beyond Ni bring spin–orbit coupling, except beside some lanthanides. Zero-point motion is omitted. On 37 semiconductors without O or Cu, at measured cells, its mean error was 0.16 eV, and plain HSE06's 0.22. Many oxides' gaps are 0.5 to 1 eV too wide. The DFT code gives the permittivity, the screening and the levels. Our own scripts fit the range, and find the band edges, taking levels between the k-mesh's points from a like hybrid of shorter range."}, "structure": {"cell": {"a": 6.335, "c": 11.754}, "sites": [["Li", "4a", 0, 0, 0], ["Ga", "4b", 0, 0, 0.5], ["Te", "8d", 0.2654, 0.25, 0.125]], "relaxed_in": "r²SCAN+rVV10", "starting_structure": "a calculated one from the Materials Project"}, "values": {"band_gap_by_DD-RSH-CAM_in_eV": 2.65, "excess_of_the_least_direct_gap_over_the_band_gap_by_DD-RSH-CAM_in_eV": 0.19, "electronic_permittivity_by_r²SCAN": 6.66, "inverse_range_of_the_screening_in_Å⁻¹": 1.12}, "notes_on_the_results": {"notes": ["The DFT code calculated the crystal as relaxed in r²SCAN+rVV10, with no atom moved, and made its orbitals self-consistent in the dielectric-dependent hybrid DD-RSH-CAM. Here its share of exact exchange falls from 100% at short range to 15.0% at long range, and the rest is PBE's. The share is half way down when two electrons are 0.43 Å apart.", "The share at long range is the inverse of the electronic permittivity, which by perturbation theory in r²SCAN is 6.66, the mean of the principal values 6.49, 6.49 and 7.01.", "The inverse range, μ = 1.12 Å⁻¹, is fitted to the screening, as calculated at 998 wavevectors in the random-phase approximation on r²SCAN's bands.", "Band gap in DD-RSH-CAM, with spin–orbit coupling: 2.65 eV, indirect, from Γ to a point near k = (0.01, 0, 0.95). The least direct gap is 2.85 eV, at Γ. Without the coupling the band gap is 2.90 eV. Here k is in the reciprocal axes of the conventional cell."]}, "run_times": {"this_calculation": ["r²SCAN DFPT permittivity and Born charges with their ground state (8 atoms, 75 k-points, further k-points of its own for the field's response): 29 s on 4 vCPUs (Intel Xeon 6975P-C).", "RPA@r²SCAN dielectric matrix at one q-point with its ground state (8 atoms, 4 k-points, 984 empty bands, 150 eV screening cutoff): 28 s on 16 vCPUs (AMD EPYC).", "DD-RSH-CAM single point (8 atoms, 75 k-points): 28 s on 16 vCPUs (AMD EPYC).", "DD-RSH-CAM's screened stand-in single point with band energies (8 atoms, 75 k-points, bands at 4 k-points): 75 s on 16 vCPUs (AMD EPYC).", "r²SCAN+SOC single point with band energies (8 atoms, 3×3×3 k-mesh, with a search for the band edges over many further k-points): 12 s on 16 vCPUs (Intel Xeon).", "DD-RSH-CAM+SOC single point (8 atoms, 75 k-points): 3.6 min on 16 vCPUs (AMD EPYC).", "DD-RSH-CAM's screened stand-in+SOC single point with band energies (8 atoms, 75 k-points, bands at 2 k-points): 6.4 min on 32 vCPUs (AMD EPYC).", "Together these used 5.0 vCPU-hours."]}}